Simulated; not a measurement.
{"formula": "Sc6WO12", "space_group": "R-3", "property": "Seebeck coefficient against doping and temperature", "of": {"carriers": "electrons"}, "method": {"name": "Boltzmann equation at a constant relaxation time, on HSE06's bands with spin–orbit coupling, as our own script fitted them to its levels and r²SCAN's", "program": "The DFT code and BoltzTraP2 26.3.1", "known_error": "In our only tests with gaps over 1 eV in r²SCAN, on three oxides and TiCoSb, whose gaps reach 2.2 eV, it fell short of all 14 measured coefficients, typically by a third."}, "notes": ["BoltzTraP2 interpolated the bands from 113 k-points that symmetry leaves distinct, and misses further points near the edges by about 2 meV.", "Each mass is that of one parabolic band with as many electrons and the same conductivity or Seebeck coefficient.", "The values without an axis are for grains of all orientations side by side.", "While one sign of carrier conducts, the coefficient depends on how the relaxation time changes with energy, and not on its length. The second set of values has scattering in proportion to the density of states, which in doped crystals missed measurements by more, nearly always falling short, and sometimes had the wrong sign.", "Doping only moves the Fermi level in the static crystal's bands, which is crude at 10²¹ per cm³. Phonon drag and polarons are left out, and whether the crystal can be so doped or so heated isn't calculated.", "The remaining notes are on the crystal's structure and ground state.", "In a wide-gap oxide of Ti, V, Nb, Ta, Mo or W, the gap in r²SCAN is typically 0 to 15% below the measured edge of absorption, by our tests."], "caution": "Some of these results are doubtful; see the notes after them.", "structure": {"cell": {"a": 9.242, "c": 8.728}, "sites": [["Sc", "18f", 0.0331, 0.2498, 0.639], ["W", "3a", 0, 0, 0], ["O", "18f", 0.0243, 0.1847, 0.8796], ["O", "18f", 0.0242, 0.2169, 0.3945]], "relaxed_in": "r²SCAN", "starting_structure": "a calculated one from the Materials Cloud three-dimensional crystals database, as copied in the data set Massive Atomic Diversity"}, "values": {"net_doping_per_cm3": [1e+18, 1e+19, 1e+20, 1e+21], "seebeck_coefficient_microvolt_per_K": {"300 K": [-755, -557, -358, -154], "600 K": [-789, -590, -392, -189], "900 K": [-814, -616, -417, -216]}, "seebeck_coefficient_with_scattering_by_density_of_states_microvolt_per_K": {"300 K": [-735, -536, -337, -135], "600 K": [-792, -593, -395, -197], "900 K": [-828, -629, -431, -233]}, "seebeck_coefficient_by_axis_microvolt_per_K": {"a": {"300 K": [-766, -568, -369, -166], "600 K": [-809, -611, -412, -212], "900 K": [-840, -641, -443, -244]}, "c": {"300 K": [-751, -553, -354, -149], "600 K": [-780, -581, -382, -178], "900 K": [-800, -602, -403, -201]}}, "conductivity_over_relaxation_time_1e18_per_ohm_m_s": {"300 K": [0.0022, 0.022, 0.22, 1.9], "600 K": [0.0011, 0.011, 0.11, 0.98], "900 K": [0.00076, 0.0076, 0.076, 0.69]}, "conductivity_over_relaxation_time_by_axis_1e18_per_ohm_m_s": {"a": {"300 K": [0.00092, 0.0092, 0.091, 0.8], "600 K": [0.00052, 0.0052, 0.052, 0.47], "900 K": [0.0004, 0.004, 0.04, 0.37]}, "c": {"300 K": [0.0048, 0.048, 0.47, 4.0], "600 K": [0.0023, 0.023, 0.23, 2.0], "900 K": [0.0015, 0.015, 0.15, 1.3]}}, "fermi_level_above_the_conduction_band_bottom_eV": {"300 K": [-0.19, -0.13, -0.07, -0.01], "600 K": [-0.42, -0.3, -0.18, -0.06], "900 K": [-0.66, -0.48, -0.3, -0.12]}, "conductivity_mass_in_electron_masses": {"300 K": [13, 13, 13, 15], "600 K": [25, 25, 26, 29], "900 K": [37, 37, 37, 41]}, "seebeck_mass_in_electron_masses": {"300 K": [7.6, 7.6, 7.5, 6.3], "600 K": [4.9, 4.9, 4.9, 4.4], "900 K": [4.0, 4.0, 4.0, 3.7]}, "highest_power_factor_over_relaxation_time_1e10_W_per_m_K2_s": {"300 K": 4.8, "600 K": 3.5, "900 K": 3.2}, "doping_at_that_power_factor_per_cm3": {"300 K": 6e+20, "600 K": 9e+20, "900 K": 1e+21}, "seebeck_coefficient_at_that_power_factor_microvolt_per_K": {"300 K": -196, "600 K": -203, "900 K": -216}, "gap_of_these_bands_eV": 4.61}, "ground_state": {"method": "r²SCAN", "program": "dft", "energy_above_hull_meV_per_atom": 0, "magnetic_order": "none"}, "notes_on_the_results": {"notes": ["The electrons are so heavy that they may hop rather than move in bands, which the calculation assumes.", "The bands are r²SCAN's, corrected by a fit to HSE06's own levels at 36 k-points. Near the edges the fit misses a point that is left out of it by about 2 meV, on average.", "The bands have a gap of 4.61 eV, against a gap of 3.56 eV in r²SCAN with spin–orbit coupling.", "Within 0.3 eV of their bottom, the conduction bands have minima at the zone-boundary point k = (0.5, 0.5, 0) (one valley) and at Γ (one valley, 0.14 eV higher). Here k is in the reciprocal axes of the conventional cell. Valleys with a barrier of under 15 meV between them count as one.", "The highest power factor is sought among the dopings of 10¹⁷ to 10²¹ per cm³ that give the coefficient the carriers' own sign, and leave the Fermi level within 0.5 eV of the gap. At 900 K it is still rising at one of those limits."]}, "run_times": {"this_property": ["r²SCAN+SOC single point with band energies, 6 runs (19 atoms, 54 k-points): from 15 s (bands at 4 k-points) to 2.0 min (bands at 54 k-points) on 16 vCPUs (AMD EPYC), summing to 5.2 min.", "Gaussian-process model of a hybrid's correction to the bands, 3 runs: 2 s each on 4 vCPUs (Intel Xeon), summing to 6 s.", "HSE06+SOC single point with band energies, 3 runs (19 atoms, 3×3×3 k-mesh, light settings): from 5.6 min (bands at 9 k-points) to 18 min (bands at 12 k-points) on 16 vCPUs (AMD EPYC), summing to 40 min.", "BoltzTraP2, band interpolation and Boltzmann transport (19 atoms, 14 bands, 113 irreducible k-points): 5 s on 4 vCPUs (Intel Xeon).", "BoltzTraP2, band interpolation and search for valleys (19 atoms, 14 bands, 113 irreducible k-points): 2 s on 4 vCPUs (Intel Xeon).", "Together these used 12 vCPU-hours."]}}